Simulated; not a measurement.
{"material": "amorphous Hf₆₀Sr₃₃Ti₇ oxide", "nominal_atomic_percent": {"Hf": 22.47, "O": 62.55, "Sr": 12.36, "Ti": 2.62}, "how_its_cells_were_made": "The learned potential PET-MAD-S 1.6 cooled 6 melts of about 100 atoms (starting temperature 4400 to 4500 K) at 97 to 300 K/ps, with its pressure corrected to DFT's, to 45% of their starting temperature, and then to 300 K in a few ps. VASP, in r²SCAN+rVV10 without spin, then relaxed each glass's atoms and volume at 0 K. Springs kept the hot anions from pairing. So fast a quench leaves more disorder than a real glass has, and the composition may really crystallise or unmix.", "cell": "Number 6 of 6. One cell's values scatter about the glass's.", "atoms_in_the_cell": {"Hf": 22, "O": 62, "Sr": 12, "Ti": 3}, "structure": {"method": "A learned potential's quench, last relaxed in r²SCAN+rVV10 by our DFT code.", "cubic_cell_side_angstrom": 11.286, "positions_angstrom": {"Hf": [[0.0, 4.76, 8.57], [10.1, 4.53, 2.95], [7.52, 8.62, 4.96], [0.38, 0.3, 7.83], [3.86, 0.77, 8.96], [5.37, 6.59, 3.69], [5.86, 9.52, 7.89], [6.57, 10.77, 10.82], [9.42, 9.62, 2.25], [3.78, 3.8, 8.49], [5.65, 9.89, 2.34], [5.91, 2.68, 11.1], [3.48, 9.49, 11.19], [11.22, 1.56, 2.73], [5.26, 6.46, 7.02], [1.82, 3.56, 11.02], [1.8, 9.65, 3.07], [0.62, 11.23, 0.06], [4.73, 3.76, 2.58], [2.51, 9.32, 6.54], [10.05, 10.49, 5.36], [8.22, 6.9, 1.18]], "O": [[10.98, 10.93, 9.63], [2.47, 11.17, 10.54], [7.42, 10.17, 9.13], [5.31, 2.58, 9.15], [4.97, 5.54, 8.82], [7.47, 1.34, 10.6], [5.76, 8.57, 3.72], [1.53, 0.37, 3.05], [7.52, 10.39, 1.38], [6.71, 7.64, 7.81], [2.97, 9.96, 4.78], [9.72, 8.39, 0.69], [9.51, 3.92, 8.13], [2.11, 4.76, 9.35], [3.61, 2.19, 7.24], [6.57, 4.77, 6.89], [0.72, 5.08, 6.63], [1.06, 1.86, 0.81], [0.63, 2.12, 7.33], [2.12, 7.67, 2.74], [3.62, 9.96, 1.96], [3.53, 4.9, 6.8], [4.01, 3.48, 0.62], [0.25, 3.27, 3.75], [9.58, 2.72, 2.14], [0.53, 10.17, 6.35], [5.54, 0.31, 3.17], [1.24, 9.57, 0.95], [6.44, 9.91, 6.0], [10.34, 0.05, 1.47], [9.22, 8.71, 6.05], [7.02, 4.24, 10.75], [8.4, 10.31, 4.02], [2.81, 2.34, 9.75], [2.96, 7.73, 10.79], [9.36, 5.31, 1.24], [6.26, 2.75, 1.84], [3.93, 5.66, 2.52], [6.8, 6.69, 5.21], [4.08, 6.76, 5.28], [9.73, 0.37, 7.0], [0.05, 6.06, 3.11], [2.44, 10.95, 7.82], [1.6, 5.09, 1.1], [11.27, 3.69, 10.31], [7.61, 7.21, 10.65], [1.52, 7.63, 6.18], [7.51, 2.6, 5.45], [4.7, 10.07, 9.55], [6.42, 6.45, 1.93], [11.04, 9.45, 3.64], [10.61, 6.49, 9.18], [10.19, 0.93, 4.31], [5.9, 4.57, 4.04], [5.47, 9.12, 0.43], [4.99, 0.7, 11.16], [3.73, 2.54, 3.67], [9.04, 4.82, 4.62], [4.17, 8.42, 7.33], [8.5, 7.93, 3.06], [2.16, 5.11, 4.38], [5.43, 0.28, 7.69]], "Sr": [[7.47, 1.51, 8.0], [9.22, 8.6, 9.37], [9.16, 3.14, 11.13], [0.65, 7.15, 0.06], [2.12, 2.93, 5.48], [10.64, 6.94, 5.27], [4.76, 0.67, 5.39], [7.75, 1.34, 3.16], [5.08, 6.43, 11.11], [3.43, 1.1, 1.72], [7.76, 5.51, 8.91], [10.05, 2.8, 5.99]], "Ti": [[2.34, 5.97, 5.93], [7.24, 4.38, 5.28], [1.94, 5.91, 2.72]]}}, "density": {"method": "The volume that VASP's r²SCAN+rVV10 gave after the learned potential's quench.", "known_error": "It was 4% from the measured density (root mean square) in 45 oxide glasses and dense films.", "g_per_cm3": 7.06}, "thermal_conductivity": {"method": "Calculated by the harmonic theory of Allen and Feldman, in r²SCAN+rVV10 without spin, by our plane-wave PAW DFT code. That relaxed the cell's atoms again at its volume, to 0.003 eV/Å, and found its force constants by perturbation theory, at 500 eV and Γ. They were interpolated to 4×4×4 wavevectors, with the long-ranged forces of the Born charges. A mode's diffusivity sums its couplings to the others by the heat flux, and we gave that sum's delta function a Gaussian's standard deviation of 0.99 meV, which is four spacings of the lower half of the modes. The modes have Bose–Einstein statistics, and the structure is frozen at every temperature. Anharmonicity, the long free paths of sound waves, any electrons' heat and a film's interfaces are left out.", "known_error": "It usually reads low, and it failed its check on films. For about 55 bulk oxide glasses at room temperature, it gave a median 0.8 of the measured value, and 0.65 to 1.1 for eight in ten. About a quarter of those were measured as diffusivities, which we multiplied by our own heat capacities. For 19 oxide and nitride films the median was 0.8 too, but that range was 0.5 to 1.6, and it predicted the changes between one laboratory's films no better than assuming none. In–Zn and In–Ga–Zn oxides read 0.45 to 0.75, and no oxide of Hf or Zr could be checked. Other temperatures are nearly unchecked, and the cold values can be much lower still, as Si₃N₄'s was at 100 K.", "at_300_k_w_per_m_k": 0.687, "along_x_y_and_z_at_300_k_w_per_m_k": [0.671, 0.696, 0.693], "by_temperature_w_per_m_k": {"100 K": 0.373, "150 K": 0.492, "200 K": 0.579, "250 K": 0.642, "300 K": 0.687, "400 K": 0.742, "500 K": 0.773, "600 K": 0.792}}, "dielectric_response": {"method": "Perturbation theory in r²SCAN+rVV10 by our DFT code, on a shifted 2×2×2 mesh, with the ions' part from the harmonic modes at Γ. One soft mode can dominate that part in a cell.", "known_error": "These weren't themselves checked against measurements. In 356 oxide cells both constants were a median 2% above those of a method in VASP, whose static constant erred by about 25% against measured oxides. That one was 1.6 to 1.8 times too high for five of nine films with much La or Zr, and only 0.4 to 0.6 of the four highest measured constants, those of Nb₂O₅, SrTa₂O₆, LaLuO₃ and a bismuth borate.", "electronic_dielectric_constant": 3.8, "static_dielectric_constant": 17.0, "mean_born_charges_e": {"Hf": 4.61, "O": -2.36, "Sr": 2.58, "Ti": 4.63}}, "notes_on_the_results": {"remarks": ["1 of the 6 melts showed Bragg peaks at first, and ended amorphous only when cooled again, faster."]}, "run_times": ["r²SCAN+rVV10 relaxation, perturbation theory with a field and Allen–Feldman sums in our DFT code (99 atoms): 907 s on 16 vCPUs (AMD EPYC)."]}